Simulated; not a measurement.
{"formula": "La12Ru6In", "space_group": "Im-3", "property": "relaxed structure and formation energy", "method": {"name": "r²SCAN", "program": "dft", "known_error": "On alloys and other crystals with few anions or none in our tests, it missed measured formation enthalpies by 0.05 eV per atom and volumes by 1.5% on average. Its competing phases and elements may have used any of our builds. Put on one zero, their energies agreed within 0.13 meV per atom in nine of ten, but about one magnetic run in fifty ended in another state."}, "notes": ["The hull is built from a list of measured and predicted phases of these elements, in the same method. Most of those were relaxed by a learned potential and then loosely by DFT, which in a few left the potential's cell as it was.", "In our tests the cohesive energies of 22 transition metals missed by 0.4 eV per atom on average, and a compound carries its elements' errors in proportion.", "The states at the Fermi level are averaged over about 0.1 eV.", "The formation energy is relative to double hcp La, hcp Ru and tetragonal In.", "Our list of phases has no other structure of this formula, so none was compared."], "structure": {"cell": {"a": 10.328}, "sites": [["La", "24g", 0, 0.1967, 0.3127], ["Ru", "12e", 0.1342, 0, 0.5], ["In", "2a", 0, 0, 0]], "relaxed_in": "r²SCAN", "before_relaxation": {"source": "a calculated one from the Alexandria database", "space_group": "Im-3", "cell": {"a": 10.333}, "sites": [["La", "24g", 0, 0.1933, 0.3105], ["Ru", "12e", 0.1335, 0, 0.5], ["In", "2a", 0, 0, 0]]}}, "values": {"formation_energy_eV_per_atom": -0.287, "energy_above_hull_meV_per_atom": 73, "cohesive_energy_eV_per_atom": 4.88, "band_gap_eV": 0.0, "states_at_fermi_level_per_eV_per_atom": 0.95, "unenhanced_sommerfeld_coefficient_mJ_per_K2_per_mol_of_atoms": 2.24, "density_g_per_cm3": 7.2, "volume_Å3_per_atom": 28.99, "magnetic_order": "none", "dimensions_of_bonding": 3, "is_polar": false, "nearest_neighbours_Å": {"La–Ru": 2.61, "La–In": 3.82}, "neighbours": {"La": "3 Ru (1 at 2.61 and 2 at 3.13 Å), 10 La at 3.68 to 4.06 Å and 1 In at 3.82 Å [1 more Ru at 3.63 Å]", "Ru": "6 La (2 at 2.61 and 4 at 3.13 Å) and 1 Ru at 2.77 Å", "In": "12 La at 3.82 Å [icosahedron]"}, "lowest_mixture_of_other_formulas": [{"formula": "La2Ru", "space_group": "Pnma", "share_of_atoms": 0.737, "formation_energy_eV_per_atom": -0.319, "structure_is_from": "OQMD"}, {"formula": "La5Ru3In2", "space_group": "I2_13", "share_of_atoms": 0.175, "formation_energy_eV_per_atom": -0.464, "structure_is_by_analogy": true}, {"formula": "La3RuIn", "space_group": "P6_3/mmc", "share_of_atoms": 0.088, "formation_energy_eV_per_atom": -0.502, "structure_is_from": "OQMD"}], "energy_above_that_mixture_meV_per_atom": 73}, "notes_on_the_results": {"notes": ["DFT reaches this structure both by itself and after a learned potential has taken the relaxation's first steps. No distortion of lower symmetry was looked for, except any that an order of spins or orbitals brings, so the crystal may be unstable against one.", "No lower state came from starting with parallel or opposed spins."]}, "run_times": {"relaxation_and_ground_state": ["The learned potential PET-MAD, first guess at the structure, which DFT may not use (19 atoms): 12 s on 4 vCPUs (Intel Xeon).", "r²SCAN single point, 7 runs (19 atoms): from 12 s (4×4×4 k-mesh, light settings) to 50 s (3×3×3 k-mesh, spin-polarised) on 4 vCPUs, summing to 3.9 min.", "r²SCAN single point, 10 runs: from 7 s (19 atoms, 6×6×6 k-mesh) to 53 s (19 atoms, 4×4×4 k-mesh, spin-polarised, light settings) on 16 vCPUs, summing to 3.6 min.", "r²SCAN relaxation (19 atoms, 5×5×5 k-mesh, 7 steps): 16 s on 16 vCPUs (AMD EPYC).", "r²SCAN relaxation (19 atoms, 3×3×3 k-mesh, 5 steps): 23 s on 4 vCPUs (Intel Xeon).", "r²SCAN single point with band energies (19 atoms, 5×5×5 k-mesh, bands at 35 k-points): 16 s on 16 vCPUs (AMD EPYC).", "Together these used 84 vCPU-minutes."]}}